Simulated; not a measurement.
{"formula": "Ho2Cu(SO4)2(TeO3)2", "space_group": "P-1", "property": "lattice thermal conductivity", "of": {"temperature_K": 600}, "method": {"name": "the phonons' Boltzmann equation with three-phonon, four-phonon and isotope scattering but none by spins, and wave-like tunnelling between branches, on forces from r²SCAN", "program": "Our DFT code, phono3py 4.13 and FourPhonon 1.3, with our own scripts for the force constants", "known_error": "In our test of r²SCAN near 300 K on 7 crystals with such strongly damped phonons, it was typically a factor of 1.4 from the measured value, and mostly too low. None of those was a metal or a magnet, or held hydrogen."}, "notes": ["The conductivity is a mean over directions, for the perfect lattice as it is at 0 K, whether or not that survives to this temperature.", "The force constants were fitted to the forces in 70 randomly displaced supercells, with Born charges found by perturbation theory in our DFT code with PBEsol+U, on the crystal as relaxed in that, with a U of 7 eV on Cu.", "The forces are those of the antiferromagnetic state that was calculated, at 0 K. Heat that the spins carry is left out, and so is their scattering of phonons. That scattering would lower the lattice's part, above all where the spins are disordered. In our test at 300 K, MnF₂, MnO and MnTe, and NiO and Fe₂O₃ with a U, came out at 0.7 to 1.4 times their measured conductivities, but Cr₂O₃ at 3.4 times.", "The strongest bonds set the cubic forces' share, which says little of a loosely held atom.", "The carriers' medians are weighted by the heat that each mode carries, and that of the free path needn't be the product of the other two. These medians follow whichever modes still carry the heat, so more scattering can raise them.", "Branches are counted from the lowest at each wavevector.", "The phonons' mesh has 315 wavevectors, and a listed mode's share of the heat is that of all its equivalent wavevectors together. The modes nearest Γ also stand for the longer waves that the mesh misses, so their shares, and those of the lowest frequencies, depend on the mesh. The four-phonon rates are sampled at random, so the lifetime and share of a mode that is scattered mostly that way can be far off.", "Tunnelling between branches is in the conductivity, and is left out of the shares of the heat and of the medians.", "The 4f levels of Ho, which scatter phonons and hold heat in a real crystal, are left out.", "An element's sites are numbered in the order in which the structure lists them.", "The heat capacity and the diffusivity too are the vibrations' alone.", "Wavevectors q are in the reciprocal axes of the conventional cell.", "Our tests of these vibrations against measurement had no crystal with a partly filled 4f shell in the core.", "The values leave out spin–orbit coupling.", "The remaining notes are on the crystal's structure and ground state.", "Ho is calculated as trivalent, with its 4f electrons held in the core, so their moment and levels are left out. Its PAW file is pslibrary's, regenerated with an added f projector that was set by agreement with VASP.", "The ground state's values with spin–orbit coupling are our DFT code's without it, plus the changes that VASP finds in r²SCAN, since our DFT code can't add it with our PAW files that hold 4f electrons in the core.", "r²SCAN can choose the wrong magnetic order, or give one to a crystal that really has none."], "caution": "Some of these results are doubtful; see the notes after them.", "structure": {"cell": {"a": 5.149, "b": 7.81, "c": 8.092, "alpha": 62.42, "beta": 74.06, "gamma": 85.23}, "sites": [["Ho", "2i", 0.0658, 0.2504, 0.5209], ["Cu", "1a", 0, 0, 0], ["Te", "2i", 0.4929, 0.7266, 0.1539], ["S", "2i", 0.2576, 0.7463, 0.7497], ["O", "2i", 0.1484, 0.584, 0.7374], ["O", "2i", 0.1423, 0.7427, 0.9374], ["O", "2i", 0.1761, 0.9219, 0.5929], ["O", "2i", 0.2521, 0.5586, 0.3896], ["O", "2i", 0.252, 0.9275, 0.158], ["O", "2i", 0.2708, 0.187, 0.7547], ["O", "2i", 0.4457, 0.26, 0.288]], "relaxed_in": "r²SCAN", "starting_structure": "a measured one from the Crystallography Open Database"}, "values": {"conductivity_W_per_m_K": 1.3, "conductivity_by_axis_W_per_m_K": {"a": 1.6, "b": 1.1, "c": 1.1}, "principal_conductivities_W_per_m_K": [0.93, 1.3, 1.6], "isotopically_pure_conductivity_W_per_m_K": 1.3, "conductivity_in_100_nm_grains_W_per_m_K": 1.2, "conductivity_by_axis_within_one_100_nm_grain_W_per_m_K": {"a": 1.4, "b": 0.97, "c": 1.0}, "frequency_below_which_heat_is_carried_in_100_nm_grains_cm-1": {"50%": 50, "90%": 423}, "percent_of_heat_by_the_lowest_three_branches_in_100_nm_grains": 68, "lattice_thermal_diffusivity_mm2_per_s": 0.47, "isochoric_heat_capacity_MJ_per_m3_K": 2.79, "heat_carriers": {"median_free_path_nm": 8.1, "median_speed_km_per_s": 2.3, "median_lifetime_ps": 3.2, "percent_of_heat_capacity_that_carries_half_the_heat": 0.71}, "frequency_below_which_heat_is_carried_cm-1": {"50%": 47, "90%": 370}, "percent_of_heat_by_frequency_cm-1": {"0 to 100": 77, "100 to 200": 8, "200 to 300": 3, "300 to 400": 2, "400 to 500": 3, "500 to 600": 1, "600 to 700": 3, "over 700": 3}, "percent_of_heat_by_branch": {"1": 26, "2": 28, "3": 18, "4": 2, "5": 2, "6": 1, "7 to 63": 23}, "modes_that_carry_the_most_heat": [{"branch": 3, "at": "q = (1/9, 0, 0)", "equivalent_wavevectors": 2, "frequency_cm-1": 34, "speed_km_per_s": 4.3, "lifetime_ps": 7.7, "percent_of_heat": 2.7}, {"branch": 2, "at": "q = (1/9, 0, 0)", "equivalent_wavevectors": 2, "frequency_cm-1": 22, "speed_km_per_s": 3.0, "lifetime_ps": 14, "percent_of_heat": 2.4}, {"branch": 3, "at": "q = (0, 1/7, 0)", "equivalent_wavevectors": 2, "frequency_cm-1": 31, "speed_km_per_s": 4.4, "lifetime_ps": 6.3, "percent_of_heat": 2.1}, {"branch": 2, "at": "q = (1/9, 0, 1/5)", "equivalent_wavevectors": 2, "frequency_cm-1": 26, "speed_km_per_s": 2.8, "lifetime_ps": 13, "percent_of_heat": 1.9}, {"branch": 3, "at": "q = (0, 1/7, 1/5)", "equivalent_wavevectors": 2, "frequency_cm-1": 38, "speed_km_per_s": 4.1, "lifetime_ps": 5.3, "percent_of_heat": 1.9}, {"branch": 2, "at": "q = (0, 1/7, 0)", "equivalent_wavevectors": 2, "frequency_cm-1": 18, "speed_km_per_s": 2.6, "lifetime_ps": 16, "percent_of_heat": 1.9}, {"branch": 1, "at": "q = (1/9, 1/7, 1/5)", "equivalent_wavevectors": 2, "frequency_cm-1": 24, "speed_km_per_s": 2.7, "lifetime_ps": 11, "percent_of_heat": 1.7}, {"branch": 1, "at": "q = (0, 0, 1/5)", "equivalent_wavevectors": 2, "frequency_cm-1": 24, "speed_km_per_s": 2.5, "lifetime_ps": 12, "percent_of_heat": 1.6}], "heat_capacity_weighted_anharmonic_linewidth_percent_of_frequency": 5.7, "that_linewidth_without_four_phonon_scattering_percent": 3.3, "cubic_forces_at_classical_thermal_displacements_percent_of_harmonic": 19, "four_phonon_percent_of_heat_carrying_phonons_scattering": 24, "tunnelling_percent_of_conductivity": 33}, "ground_state": {"method": "r²SCAN", "program": "our DFT code", "energy_above_hull_meV_per_atom": 0, "magnetic_order_without_4f_moments": "antiferromagnetic"}, "notes_on_the_results": {"notes": ["The direction of the lowest principal value lies 30° from b.", "The conductivity would be 27% higher without four-phonon scattering, and unchanged in the relaxation-time approximation.", "Our own correction for the longest sound waves, which phono3py's mesh samples poorly, gives 11% of the conductivity.", "The grains' walls are taken to scatter every phonon. The conductivity in grains includes 0.43 W/(m K) of tunnelling, which was calculated again with the walls' scattering added to the modes' widths. The values by axis within one grain include tunnelling.", "Tunnelling isn't calculated again for the mean values without four-phonon scattering and with one isotope of each element, but is held at 0.43 W/(m K).", "By the fitted force constants, the lowest optical mode at Γ is 78 cm⁻¹, with 43% of its kinetic energy on O (19% on O1 and 12% on O7), 39% on Ho and 13% on Te; and the lowest mode of the waves that double the cell, at q = (0, 1/2, 1/2), is 38 cm⁻¹, with 45% of its kinetic energy on Te, 25% on Ho and 19% on O. Under 40 cm⁻¹ the fit can be off by tens of cm⁻¹, and can hide a weak instability. A mode can be low because its atoms are heavy, so these shares needn't show which atom is held most loosely.", "At 600 K its phonons are strongly damped. Heat then also shifts their frequencies, which is left out, and can change the value by a third or more.", "A separate calculation of its harmonic spectrum, by frozen waves, found no imaginary mode at its own wavevectors.", "The remaining notes are on the crystal's structure and ground state.", "Without a U, the gap in r²SCAN of a compound with moments on an open d shell can be several times too narrow."]}, "run_times": {"this_property": ["Drawing of randomly displaced supercells: 6 s on 4 vCPUs (Intel Xeon).", "Our DFT code, r²SCAN single point, 74 runs (spin-polarised): from 40 s (126 atoms, 4 k-points) to 4.9 min (210 atoms, 9 k-points) on 16 vCPUs (AMD EPYC), summing to 2.2 h.", "Our DFT code, PBEsol+U single point, 3 runs (42 atoms, spin-polarised): from 24 s (18 k-points) to 1.7 min (80 k-points) on 16 vCPUs, summing to 2.5 min.", "Our DFT code, PBEsol+U search for the lowest filling of the orbitals (42 atoms, 8 k-points, spin-polarised, light settings): 29 s on 4 vCPUs (AMD EPYC).", "Our DFT code, PBEsol+U relaxation (42 atoms, 18 k-points, spin-polarised, 10 steps): 2.7 min on 16 vCPUs (AMD EPYC).", "Our DFT code, PBEsol+U single point with band energies, 2 runs (42 atoms, 80 k-points, spin-polarised): 2.6 min (bands at 45 k-points) and 3.2 min (bands at 87 k-points) on 16 vCPUs (Intel Xeon).", "Our DFT code, PBEsol+U DFPT permittivity and Born charges with their ground state (42 atoms, 32 k-points, 32-point k-mesh for the field's response in a reduced basis, spin-polarised): 9.0 min on 32 vCPUs (AMD EPYC).", "phono3py and FourPhonon, phonon Boltzmann transport with three-phonon scattering and randomly sampled four-phonon processes, after a fit of force constants to given forces (21 atoms, 315 three-phonon q-points): 19 min on 16 vCPUs (AMD EPYC).", "Together these used 48 vCPU-hours."]}}